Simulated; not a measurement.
{"molecule": "Cu(nacnac)(C2H4)", "what": "The cross section and rate for the ionisation of (N,N'-dimethyl-2,4-pentanediiminato)(ethylene)copper by electrons, with its polarisability, in the gas", "formula": "C9H17CuN2", "ligands": {"nacnac": "N,N'-dimethyl-2,4-pentanediiminato", "C2H4": "ethylene"}, "about": "Each species is calculated as one molecule in vacuum, in its lowest form found. Molecules are chosen to fill series, and some have never been made.", "series": ["The ions of Cu(C2H4)X, in the gas", "The ions of Cu(nacnac)L (L neutral), in the gas"], "method": {"structure": "The lowest form found of the neutral, a singlet, from starts that the learned potential OrbMol-v2 proposed. It was relaxed in ωB97X-D3(BJ), in PySCF.", "cross_section": "The binary-encounter-Bethe (BEB) model of Kim and Rudd (Phys. Rev. A 50, 3954), a formula with no fitted constant, on the binding and kinetic energies of Hartree–Fock orbitals from PySCF 2.15.1. Those are in def2-TZVP. The level with the largest share (99%) of the orbital that ωB97X-D3(BJ)'s ion lacks is moved to ωB97M-V's vertical ionisation energy, as is any that lies above that, and the others keep Hartree–Fock's energies, which are often too deep. The rates depend strongly on those levels, so they're rougher than the peak. It's the total over all the ions that a collision gives, but leaves out excitation followed by autoionisation. Orbitals of like energies are listed together. Atoms beyond Ne have that basis uncontracted, and SBKJC core potentials, after Huo and Kim (Chem. Phys. Lett. 319, 576). Ionisation from those cores is left out.", "on_G₀W₀'s_levels": "The same sum, on ωB97X-D3(BJ)'s orbitals in that basis, with their binding energies from PySCF's G₀W₀ (density-fitted, by analytic continuation), and with no level moved. Each estimates a band of the photoelectron spectrum, without spin–orbit coupling, though beyond about 20 eV a real band often breaks up into satellites. Levels that DFT puts deeper than 40 eV only keep DFT's energies, and are marked so. A level's make-up is Löwdin's, in the free atoms' orbitals.", "dipole_and_polarisability": "ωB97M-V without its VV10 term, in PySCF, with all electrons in x2c-TZVPPall and diffuse functions. The polarisability is the electronic part alone, from the dipole in small static fields."}, "checks_against_measurements": ["On 1 measured peak cross section of a transition metal's compound, BEB on Hartree–Fock's levels is off by 0.30 Å² (2.0%), but that is too few to judge. BEB on G₀W₀'s levels is off by 9.7%.", "The rates, and the cross sections away from the peak, aren't checked.", "On 23 measured first photoelectron bands of transition metals' compounds (mostly closed shells), G₀W₀ is off by a mean of 0.25 eV (2.6%) and at most 0.7 eV, which passes the limit of 5% that was set beforehand. Their deeper levels aren't checked.", "On 16 measured polarisabilities (of hydrides, halides, three metallocenes and OsO4), ωB97M-V is off by a mean of 0.31 Å³ (3.6%), which passes the limit of 6% that was set beforehand, as do its trends. It had no case like this one, so this counts as unchecked."], "doubts": ["Some of these results are doubtful; see the notes after them."], "vertical_ionisation_energy_eV": {"ωB97M-V": 6.57, "PBE0-D3(BJ)": 6.51, "r²SCAN-D4": 6.48, "B2GP-PLYP-D3(BJ)": 6.78}, "Hartree–Fock_orbitals_[binding_eV,kinetic_eV,electrons]": [[7.0, 38.0, 2, "moved to the ionisation energy"], [9.1, 114.6, 2], [10.3, 54.1, 2], [10.6, 63.2, 2], [11.7, 107.1, 2], [11.9, 53.5, 2], [12.5, 120.4, 2], [13.3, 96.1, 2], [13.5, 188.3, 4], [13.6, 223.5, 2], [13.8, 51.1, 2], [13.9, 118.5, 2], [14.3, 64.2, 2], [14.5, 29.4, 4], [14.7, 43.9, 4], [15.3, 35.2, 2], [15.8, 43.7, 2], [16.3, 27.9, 4], [16.6, 53.2, 2], [17.2, 37.0, 2], [17.6, 36.8, 2], [17.8, 32.5, 2], [18.7, 43.5, 2], [20.3, 41.9, 2], [22.1, 35.3, 2], [23.8, 40.5, 2], [24.7, 39.2, 2], [25.5, 36.0, 2], [26.9, 38.6, 2], [28.0, 40.9, 2], [28.5, 39.7, 2], [32.7, 48.5, 4], [92.0, 137.7, 6], [140.8, 72.3, 2], [305.7, 435.9, 18], [422.3, 601.9, 4]], "BEB_cross_section_Å²": {"8 eV": 0.461, "10 eV": 1.14, "12 eV": 2.05, "15 eV": 3.99, "20 eV": 9.08, "30 eV": 17.4, "50 eV": 25.3, "70 eV": 27.6, "100 eV": 27.7, "200 eV": 23.2, "500 eV": 14.3, "1000 eV": 8.92}, "its_peak": {"eV": 84, "Å²": 27.9}, "BEB_rate_coefficient_for_Maxwellian_electrons_m³_per_s": {"kT = 2 eV": {"value": 1.4e-15, "with_the_methods'_highest_and_lowest_ionisation_energies": [1.3e-15, 1.5e-15]}, "kT = 3 eV": {"value": 7.4e-15, "with_the_methods'_highest_and_lowest_ionisation_energies": [6.9e-15, 7.6e-15]}, "kT = 5 eV": {"value": 3.8e-14, "with_the_methods'_highest_and_lowest_ionisation_energies": [3.6e-14, 3.8e-14]}, "kT = 10 eV": {"value": 1.8e-13, "with_the_methods'_highest_and_lowest_ionisation_energies": [1.8e-13, 1.8e-13]}}, "on_G₀W₀'s_levels": {"G₀W₀_levels_[binding_eV,kinetic_eV,electrons,make-up]": [[6.7, 44.5, 2, "46% N 2p, 44% C 2p"], [7.9, 116.0, 2, "33% N 2p, 29% Cu 3d"], [8.9, 128.6, 2, "36% Cu 3d, 29% N 2p"], [8.9, 160.0, 2, "49% Cu 3d, 33% C 2p"], [9.1, 214.6, 2, "78% Cu 3d"], [9.4, 224.9, 2, "82% Cu 3d"], [10.1, 164.4, 2, "59% Cu 3d"], [10.6, 132.7, 2, "43% Cu 3d, 32% C 2p"], [10.7, 121.5, 2, "43% C 2p, 40% Cu 3d"], [11.2, 58.9, 2, "48% C 2p, 21% N 2p"], [11.8, 57.4, 2, "56% C 2p"], [12.4, 46.0, 2, "57% C 2p, 22% H 1s"], [12.5, 52.5, 2, "53% C 2p, 23% H 1s"], [13.1, 34.0, 2, "50% C 2p, 46% H 1s"], [13.6, 30.8, 6, "58% C 2p, 35% H 1s"], [13.8, 28.0, 2, "61% C 2p, 34% H 1s"], [14.1, 34.6, 2, "61% C 2p, 27% H 1s"], [14.4, 43.9, 2, "51% C 2p, 30% N 2p"], [14.9, 41.9, 2, "64% C 2p, 25% H 1s"], [15.0, 26.4, 4, "57% C 2p, 24% H 1s"], [15.5, 33.9, 2, "56% C 2p, 20% N 2p"], [15.9, 36.2, 2, "53% C 2p, 24% N 2p"], [16.2, 28.4, 2, "65% C 2p, 28% H 1s"], [16.7, 40.5, 2, "37% C 2p, 26% N 2p"], [18.0, 42.5, 2, "49% C 2p, 22% C 2s"], [19.6, 35.9, 2, "35% H 1s, 35% C 2s"], [20.8, 41.6, 2, "39% C 2s, 25% H 1s"], [21.8, 40.6, 2, "38% C 2s, 29% H 1s"], [22.3, 36.8, 2, "41% C 2s, 27% H 1s"], [23.3, 39.6, 2, "50% C 2s, 22% H 1s"], [23.9, 41.7, 2, "53% C 2s"], [24.5, 40.1, 2, "64% C 2s, 21% H 1s"], [27.5, 49.2, 4, "39% N 2s, 32% C 2s"], [79.0, 137.5, 6, "100% Cu 3p", "DFT's"], [122.8, 72.1, 2, "98% Cu 3s", "DFT's"], [279.7, 435.5, 18, "99% C 1s", "DFT's"], [391.6, 601.4, 4, "100% N 1s", "DFT's"]], "BEB_cross_section_Å²": {"8 eV": 0.354, "10 eV": 1.24, "12 eV": 2.48, "15 eV": 5.37, "20 eV": 12.0, "30 eV": 22.0, "50 eV": 30.7, "70 eV": 32.9, "100 eV": 32.7, "200 eV": 27.0, "500 eV": 16.7, "1000 eV": 10.3}, "its_peak": {"eV": 80, "Å²": 33.1}, "BEB_rate_coefficient_for_Maxwellian_electrons_m³_per_s": {"kT = 2 eV": 1.6e-15, "kT = 3 eV": 9.1e-15, "kT = 5 eV": 4.8e-14, "kT = 10 eV": 2.3e-13}, "agreement": "Its first level, at 6.73 eV, is 2% above ωB97M-V's vertical ionisation energy. Its peak is 19% above that on Hartree–Fock's levels, and its rate at kT = 3 eV is 22% above theirs."}, "in_ωB97M-V": {"dipole_moment_D": 0.62, "mean_polarisability_Å³": 23.9}, "atoms_in_ωB97X-D3(BJ)_Å": "Cu 0.000 0.000 0.000; C 2.429 -0.261 3.496; C 1.368 -0.495 2.437; N 1.342 0.280 1.365; C 2.343 1.331 1.252; C 0.466 -1.552 2.687; C -0.615 -2.012 1.905; C -1.394 -3.185 2.470; N -0.978 -1.494 0.742; C -2.119 -2.082 0.054; H 2.356 0.758 3.907; H 2.327 -0.975 4.322; H 3.439 -0.365 3.070; H 3.374 0.933 1.237; H 2.284 2.062 2.078; H 2.193 1.883 0.316; H 0.628 -2.091 3.621; H -1.370 -4.042 1.779; H -0.980 -3.507 3.433; H -2.452 -2.920 2.618; H -2.297 -1.547 -0.887; H -1.959 -3.146 -0.197; H -3.049 -2.020 0.649; C 0.263 1.339 -1.467; C -0.816 0.515 -1.756; H 0.109 2.335 -1.039; H 1.246 1.155 -1.913; H -0.706 -0.337 -2.436; H -1.842 0.844 -1.562", "notes_on_the_results": {"doubts": ["In the reference determinant of B2GP-PLYP-D3(BJ), Cu(nacnac)(C2H4)⁺ at the neutral's structure is a mixture of spins (⟨S²⟩ is 0.94, against 0.75 for a pure doublet), which makes B2GP-PLYP-D3(BJ) less sure."]}, "run_times": ["ωB97X-D3(BJ) relaxations of a neutral species, with its vibrations, and its single points in four functionals and with spin–orbit coupling, and its ions at that structure, its Hartree–Fock orbitals and its dipole in small fields, in PySCF (29 atoms): 2,087 s on 16 vCPUs (AMD EPYC).", "ωB97X-D3(BJ) single points of a neutral and its cation, with the neutral's Hartree–Fock orbitals and G0W0 levels, in PySCF (29 atoms): 364 s on 16 vCPUs (Intel Xeon)."]}